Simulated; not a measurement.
{"formula": "Co2Mn0.5Hf0.5Sn", "space_group": "Fm-3m", "property": "random alloy", "of": {"alloy": "Co2Mn1-xHfxSn", "x": 0.5}, "method": {"name": "r²SCAN on a special quasirandom cell of 64 atoms, at 0 K and without the entropy of mixing", "program": "The DFT code, and icet 4.0 for the arrangement", "known_error": "We have no test on such alloys, and in our tests on eight alloys of two metals, the mixing energy missed the measured or fitted one by 17 meV per atom on average, and by 48 in Cu–Au."}, "notes": ["In our tests on metals, r²SCAN made strong magnets' moments 14% too large on average, and gave moments to many that have no magnetic order, which can also shift a mixing energy.", "The distances are means over each shared site's 8 nearest atoms.", "r²SCAN puts the magnetic metals Cr, Fe and Co too low in energy beside many of their compounds, so one that has been made can seem unstable, most of all where that element is among its competing phases. In our tests, the formation energies of CoSb, Co₂P, Zr₂Co, HfCo₂, FeGe, FeSi and Cr₃Si lay about 0.1 to 0.2 eV per atom above measured ones, but those of Pt's alloys with Cr or Fe (CrPt₃, FePt, FePt₃ and Fe₃Pt) lay about as far below. r²SCAN puts grey tin, the reference for Sn, about 0.1 eV per atom too far below white tin, the metal (against the real difference in Mehl et al., arXiv:2010.07168). So a metal's formation energy can be about 0.1 eV too high for each Sn atom, as our fit to measured intermetallics also finds, with a wide scatter. That changes its energy above the hull only where elemental Sn is a competing phase."], "structure": {"cell": {"a": 6.097}, "sites": [["Co", "8c", 0.25, 0.25, 0.25], [{"Mn": 0.5, "Hf": 0.5}, "4a", 0, 0, 0], ["Sn", "4b", 0.5, 0.5, 0.5]], "relaxed_in": "r²SCAN", "starting_structure": "one between the relaxed Co2MnSn and Co2HfSn, both begun in the structure of Co2MnSn, which is a measured one from the Crystallography Open Database"}, "values": {"mixing_energy_meV_per_atom": 22.1, "interaction_parameter_eV_per_shared_site": 0.353, "formation_energy_eV_per_atom": -0.239, "net_spin_moment_μB_per_atom": 0.88, "mean_sizes_of_spin_moments_in_atomic_spheres_μB": {"Co": 1.08, "Hf": 0.18, "Mn": 3.57}, "density_g_per_cm3": 10.35, "volume_Å3_per_atom": 14.17, "volume_above_vegards_law_percent": 0.6, "mean_nearest_neighbour_distances_Å": {"Co–Mn": 2.63, "Co–Hf": 2.65}}, "ground_state": {"method": "r²SCAN", "program": "dft", "energy_above_hull_meV_per_atom": 22}, "notes_on_the_results": {"notes": ["The mixing energy takes the end members on the cell's own k-points, and would be 21.9 meV per atom with them on their usual meshes. In our tests on small cells of metals, the k-points left errors of up to 4 meV per atom in the mixing energy.", "The cell's spins were started in the ferromagnetic order that was found for Co2MnSn, but any on Hf as they lie in Co2HfSn. No other start was tried, so a lower state may exist, and a real alloy's spins may be disordered. The mixing energy is taken from each end member's own lowest state, which for Co2HfSn is ferromagnetic.", "The structure is the supercell's average, in Co2MnSn's symmetry, and the atoms lie up to 0.08 Å from its sites. A learned potential took the relaxation's first steps, and DFT finished it.", "The formation energy is relative to ferromagnetic fcc Co (lower in r²SCAN than its usual form), hcp Hf, antiferromagnetic δ-Mn (lower in r²SCAN than its usual form) and grey Sn."]}, "run_times": {"this_property": ["r²SCAN single point, 10 runs (spin-polarised): from 4 s (4 atoms, 6×6×6 k-mesh) to 51 s (8 atoms, 864 k-points) on 4 vCPUs, summing to 3.0 min.", "r²SCAN relaxation, 4 runs (spin-polarised): from 6 s (4 atoms, 9×9×9 k-mesh, 4 steps) to 2.0 min (8 atoms, 392 k-points, 9 steps) on 4 vCPUs, summing to 2.9 min.", "r²SCAN relaxation (16 atoms, 200 k-points, spin-polarised, 5 steps): 18 s on 16 vCPUs (AMD EPYC).", "r²SCAN single point, 2 runs (spin-polarised, light settings): 29 s (4 atoms, 1,024 k-points) and 2.6 min (8 atoms, 512 k-points) on 4 vCPUs (Intel Xeon).", "r²SCAN single point with band energies (4 atoms, 16×16×16 k-mesh, bands at 145 k-points, spin-polarised): 16 s on 4 vCPUs (Intel Xeon 6975P-C).", "r²SCAN single point with density of states (4 atoms, 14×14×14 k-mesh, spin-polarised): 5 s on 16 vCPUs (AMD EPYC).", "r²SCAN+SOC single point with density of states (4 atoms, 14×14×14 k-mesh): 2.7 min on 4 vCPUs (AMD EPYC 9R45).", "The learned potential PET-OMat, first guess at the structure, which DFT may not use (4 atoms): 8 s on 4 vCPUs (Intel Xeon).", "r²SCAN single point, 11 runs: from 7 s (4 atoms, 6×6×6 k-mesh, spin-polarised) to 38 s (8 atoms, 720 k-points, spin-polarised) on 4 vCPUs (Intel Xeon), summing to 2.9 min.", "r²SCAN single point, 3 runs (spin-polarised): from 13 s (16 atoms, 256 k-points, light settings) to 11 min (64 atoms, 5×5×5 k-mesh) on 16 vCPUs (AMD EPYC), summing to 12 min.", "r²SCAN relaxation (4 atoms, 9×9×9 k-mesh, spin-polarised, 4 steps): 10 s on 4 vCPUs (Intel Xeon).", "r²SCAN relaxation, 6 runs (spin-polarised): from 10 s (4 atoms, 15×15×15 k-mesh, 4 steps) to 8.3 min (64 atoms, 48 k-points, 4 steps) on 16 vCPUs, summing to 9.6 min.", "r²SCAN single point with band energies, 2 runs (4 atoms, 15×15×15 k-mesh, spin-polarised): 15 s (bands at 11 k-points) and 33 s (bands at 132 k-points) on 4 vCPUs (Intel Xeon).", "The learned potential PET-OMat, relaxations of the shaken end members, with the choice of their supercell (64 atoms): 14 s on 4 vCPUs (Intel Xeon).", "icet and the learned potential PET-OMat, search for a special quasirandom structure, and its relaxation to start DFT from (64 atoms): 14 s on 4 vCPUs (Intel Xeon).", "Together these used 7.0 vCPU-hours.", "Of these, the runs added for a random alloy's supercell (methods run: r²SCAN, a learned potential) used 6.8 vCPU-hours.", "A calculation may also rest on runs that weren't added for it.", "Its runs, timed or not, include those on its pure end members."]}}